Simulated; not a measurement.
{"formula": "Li2HgSnSe4", "space_group": "I-42m", "property": "Mössbauer parameters", "of": {"nucleus": "119Sn"}, "method": {"name": "r²SCAN+rVV10", "program": "dft", "known_error": "In our tests its isomer shifts missed 27 measured ones by 0.12 mm/s on average, and its splittings were typically a quarter off, and too large for tin(II)."}, "notes": ["The parameters are for atoms at rest. Velocities are for the γ ray of 23.87 keV. The splitting has the sign of eQVzz, for the excited level's tabulated quadrupole moment Q of −132 mb (Stone, IAEA, INDC(NDS)-0833, 2021).", "The isomer shift is against CaSnO₃ or SnO₂, from the density at the nucleus by a straight line that is fitted to the measured shifts of 27 sites. How well it ranks similar crystals hasn't been tested.", "Spin–orbit coupling is left out, which can move the gradients at and beside Hg and Sn. In our tests it moved some heavy elements' by next to nothing, and Bi's in Bi₂Se₃ by over half.", "The remaining notes are on the crystal's structure and ground state.", "The gap in r²SCAN+rVV10 is typically 20 to 30% too narrow, by our tests.", "With spin–orbit coupling a gap in r²SCAN+rVV10 is usually too narrow, so it needn't be nearer the real one than the gap without."], "values": {"sites": {"Sn": {"isomer_shift_mm_per_s": 1.54, "quadrupole_splitting_mm_per_s": 0.14, "Vzz_1e21_V_per_m2": -1.68, "asymmetry": 0, "Vzz_axis": "along c"}}}, "structure": {"cell": {"a": 5.92, "c": 11.741}, "sites": [["Li", "4d", 0, 0.5, 0.25], ["Hg", "2a", 0, 0, 0], ["Sn", "2b", 0, 0, 0.5], ["Se", "8i", 0.2397, 0.2397, 0.3675]], "relaxed_in": "r²SCAN+rVV10", "starting_structure": "a calculated one, made by putting other elements into a structure from the Materials Project or the Crystallography Open Database and relaxing it with the learned potential PET-OMat"}, "ground_state": {"method": "r²SCAN+rVV10", "program": "dft", "energy_above_hull_meV_per_atom": 0, "magnetic_order": "none"}, "notes_on_the_results": {"notes": ["By Löwdin's projections, Sn's valence shell holds 1.24 s and 2.03 p electrons, of which the p orbital along the axis of Vzz holds 0.68 electrons, and the two across it 0.68 each on average. These counts move charge from anions to cations, so they compare only between sites with like neighbours, and to about 0.03 electron. In our tests an imbalance of under 0.2 electron followed the gradient poorly. In a few test crystals an s electron was worth about +3.6 mm/s of shift, and a p electron −0.4."]}, "run_times": {"this_property": ["r²SCAN+rVV10 single point with electric field gradients (8 atoms, 200 k-points): 18 s on 4 vCPUs (AMD EPYC).", "r²SCAN+rVV10 single point (8 atoms, 200 k-points): 26 s on 4 vCPUs (Intel Xeon).", "Together these used 2.9 vCPU-minutes."]}}